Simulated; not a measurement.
{"formula": "Ca3MgPd3", "space_group": "Cmcm", "property": "optical response and colour of a metal", "method": {"name": "r²SCAN", "program": "dft", "known_error": "In our tests on 21 metals, its reflectance near 633 nm missed the measured one by 4 percentage points in the median, but by 19 to 28 in copper, TiN and AuAl₂, and in an earlier test by 38 in VN."}, "notes": ["The spectrum is that of independent particles, without local fields or spin–orbit coupling. The free electrons' damping isn't calculated, but taken as 0.1 eV. The transitions between bands are smeared by 0.1 eV, and their lifetimes, which would smooth peaks and dips, are left out.", "A reflectance is a flat surface's at normal incidence, and the colour is that of its mirror reflection in daylight. They and ε are means over polarisations. The film is free-standing and has that mean ε, and the sunlight is AM1.5G. The sphere is far smaller than the wavelength, and a value for a range is a mean over photon energy.", "The lowest plasmon is taken as the first energy at which ε₁ rises through zero with an ε₂ under 2, or under 5 if that zero is sharp. The strongest peak of energy loss can lie far higher. Over 8 eV ε₁ often grazes zero, so the plasmon can be many eV wide, and another zero could have counted. Its energy hasn't been tested against measurement."], "structure": {"cell": {"a": 4.279, "b": 10.675, "c": 14.08}, "sites": [["Ca", "4c", 0, 0.016, 0.25], ["Ca", "8f", 0, 0.294, 0.1071], ["Mg", "4a", 0, 0, 0], ["Pd", "4c", 0, 0.7231, 0.25], ["Pd", "8f", 0, 0.417, 0.5888]], "relaxed_in": "r²SCAN", "starting_structure": "a calculated one from the Alexandria database"}, "values": {"unscreened_plasma_energy_of_free_electrons_eV": 3.73, "least_unscreened_plasma_energy_over_polarisations_eV": 3.56, "polarisation_of_plasmon_and_onset": "along a", "lowest_plasmon_eV": 9.07, "interband_onset_eV": null, "reflectance_percent": {"450 nm": 42, "550 nm": 52, "633 nm": 62, "650 nm": 64}, "permittivity_at_633_nm": {"ε1": -6.9, "ε2": 7.6}, "interband_ε2": {"0.5 eV": 71, "0.75 eV": 49, "1 eV": 39, "1.25 eV": 21, "1.5 eV": 13, "2 eV": 7.4, "3 eV": 6.2, "5 eV": 4.1}, "plasmonic_quality_−ε1/ε2_at_633_nm": 0.9, "colour_CIELAB": {"L*": 78, "a*": 4, "b*": 12, "C*": 12}, "sunlight_absorbed_by_an_opaque_piece_percent": 36, "daylight_through_a_10_nm_film_percent": 49, "width_of_hyperbolic_range_eV": 0.0, "absorption_of_a_small_sphere_in_water_um2_per_um3": {"400 to 700 nm": 35, "700 to 1350 nm": 5.5}, "mean_interband_ε2_from_800_to_2500_nm": 36}, "ground_state": {"method": "r²SCAN", "program": "dft", "energy_above_hull_meV_per_atom": 0, "magnetic_order": "none"}, "notes_on_the_results": {"notes": ["The free electrons' plasma energy is 3.73 eV (4.0 along a, 3.6 along b and 3.6 along c). The plasmon is given for light polarised along a, where the crystal conducts best. With the transitions between bands, the lowest plasmon lies at 9.07 eV, where that polarisation's ε₁ rises through zero and ε₂, with the free electrons' part, is 1.2.", "For light polarised along a, the ε₂ of the transitions between bands is already over 1 at 0.3 eV, the lowest energy that is looked at, so no onset is given. A clear window, in which it stays under 1 just above the plasmon, is looked for only where the plasmon lies under 5 eV.", "At 633 nm, by axis, ε is −4.8 + 6.5i along a, −6.4 + 9.0i along b and −9.4 + 7.4i along c. Depending on the polarisation, it reflects 56% along a, 60% along b and 70% along c, a contrast of 14 points.", "The absorption of a small sphere of it in water has no strong, clear peak between 0.5 and 5 eV, but rises to 104 μm² per μm³ by 5 eV. The sphere's plasmon needs ε₁ near −3.5 and a small ε₂.", "From 3.14 eV to 3.84 eV, ε₁ is negative for one polarisation and positive for another, and that is the widest of several such stretches. But to count as hyperbolic it has to be larger in size than ε₂ in both, and no such range is 0.05 eV wide. Within that stretch it comes nearest at 3.64 eV, where ε is −0.89 + 5.3i along a, 0.51 + 6.4i along b and −1.1 + 6.3i along c."]}, "run_times": {"this_property": ["r²SCAN single point with independent-particle optics (14 atoms, 192 k-points, 247 bands, k·p interpolation between the k-points): 5.5 min on 4 vCPUs (AMD EPYC)."]}}